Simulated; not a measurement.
{"formula": "La3Pt2Ge4", "space_group": "C2/m", "property": "electric field gradients and quadrupole couplings", "method": {"name": "r²SCAN", "program": "dft", "known_error": "These runs use's own PAW data, which differ from the ground state's."}, "notes": ["The gradients are for atoms at rest. Vzz is the tensor's principal value of largest size. A coupling is the size of eQVzz/h, for the isotope's tabulated quadrupole moment Q (Stone, IAEA, INDC(NDS)-0833, 2021). A site's number counts its element's sites in the structure's order.", "Spin–orbit coupling is left out, which can move the gradients at and beside Pt. In our tests it moved some heavy elements' by next to nothing, and Bi's in Bi₂Se₃ by over half.", "At La1, La2, Ge1 and Ge2, a coarser mesh of k-points may change the gradient by up to a quarter, or by 0.04 × 10²¹ V/m² where it is small.", "We haven't compared a gradient at Pt with measurement, so the known error doesn't cover it."], "caution": "The crystal's structure or ground state is in some doubt; see the notes after the results.", "structure": {"cell": {"a": 11.365, "b": 4.389, "c": 8.765, "beta": 110.7}, "sites": [["La", "2a", 0, 0, 0], ["La", "4i", 0.3824, 0, 0.3197], ["Pt", "4i", 0.3329, 0, 0.6887], ["Ge", "4i", 0.1247, 0, 0.414], ["Ge", "4i", 0.2757, 0, 0.9366]], "relaxed_in": "r²SCAN", "starting_structure": "a calculated one from the Alexandria database"}, "values": {"sites": {"La1": {"Vzz_1e21_V_per_m2": 4.13, "asymmetry": 0.34, "isotope": "139La", "quadrupole_coupling_size_MHz": 20.6, "highest_NQR_line_MHz": 4.36}, "La2": {"Vzz_1e21_V_per_m2": 13.1, "asymmetry": 0.62, "isotope": "139La", "quadrupole_coupling_size_MHz": 65.2, "highest_NQR_line_MHz": 13.4}, "Pt": {"Vzz_1e21_V_per_m2": 15.1, "asymmetry": 0.75, "Vzz_axis": "towards a neighbouring Ge"}, "Ge1": {"Vzz_1e21_V_per_m2": 10.7, "asymmetry": 0.51, "isotope": "73Ge", "quadrupole_coupling_size_MHz": 50.8, "highest_NQR_line_MHz": 8.29}, "Ge2": {"Vzz_1e21_V_per_m2": 11.8, "asymmetry": 0.76, "isotope": "73Ge", "quadrupole_coupling_size_MHz": 56.0, "highest_NQR_line_MHz": 8.89}}}, "ground_state": {"method": "r²SCAN", "program": "dft", "energy_above_hull_meV_per_atom": 85, "magnetic_order": "none"}, "notes_on_the_results": {"notes": ["By Löwdin's projections in the DFT code, Pt's d orbitals hold 8.94 electrons, and dxy + dx²−y² − (dxz + dyz)/2 − dz² is −0.05, with z along the axis of Vzz. These counts move charge from anions to cations, so they compare only between sites with like neighbours, and to about 0.03 electron. A positive imbalance makes Vzz more positive, but uneven p orbitals, which aren't counted, often outweigh it.", "The gradient at Pt is what is left of large parts that cancel.", "The remaining notes are on the crystal's structure and ground state.", "Started from a learned potential's guess instead, DFT relaxes the crystal into another form, with space group C2/m and 23.30 Å³ per atom, which is 85 meV per atom lower.", "The crystal lies 85 meV per atom above another structure of this formula, one built by analogy with a form of Ac₃Pt₂Ge₄, in space group C2/m too but with its atoms arranged differently."]}, "run_times": {"this_property": ["r²SCAN single point with electric field gradients (9 atoms, 2,304 k-points): 2.1 min on 16 vCPUs (Intel Xeon).", "r²SCAN single point with electric field gradients on a coarser k-mesh as a check (9 atoms, 972 k-points): 70 s on 4 vCPUs (Intel Xeon).", "r²SCAN single point (9 atoms, 480 k-points): 28 s on 16 vCPUs (Intel Xeon).", "Together these used 45 vCPU-minutes."]}}